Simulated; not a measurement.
{"formula": "SrIr2As2", "space_group": "I4/mmm", "property": "orbital make-up of the electronic states", "method": {"name": "r²SCAN, with Löwdin's projections of the states", "program": "our DFT code", "known_error": "In our tests on 61 crystals, our DFT code and VASP agreed within 0.05 eV on a centre and 1 point on a share nine times in ten, but another choice of orbitals often changes a share by 10 to 60% of itself, and typically moves a centre by 0.1 eV, or by 0.3 for an early metal's d and 0.7 for a metal's p."}, "notes": ["Our DFT code projects the states on free atoms' orbitals, made orthogonal by Löwdin's method, and our own script averages over energy, so counts and shares are approximate.", "A shell's centre is the mean energy of the middle 80% of its filled states, over all its element's atoms, and its marks are the means around their 10% and 90% points. Its count includes its share of the bonds, so a formally empty shell has one too.", "Energies are from the Fermi level, and states are counted down to −12 eV, or −17 for As 4s and As 4p. A shell may have gaps between its marks, so its centre is a mean and needn't be a level. Weight in a distant band can pull a mark far out, and the centre too.", "Densities of states are of both spins, and are converged to about 5%, except beside narrow peaks and in dips. Those at the Fermi level are averaged over about 0.1 eV, so beside a steep edge they take in its tail.", "The rest of the states lies in shells that aren't named, such as most elements' outer s, or in no orbital, as between the atoms. Most metals' empty p shells aren't projected on, so their neighbours' counts and shares take in part of that weight.", "The empty d shell of Sr is projected on for the shares, and not for the counts.", "The d shell of Sr is wide enough to take in part of the neighbours' states, so its weight at the Fermi level can be too high.", "These states are calculated without spin–orbit coupling, which would split Ir 5d."], "values": {"filled_shells": {"Ir 5d": {"electrons_per_atom": 7.9, "centre_eV": -3.64, "lower_mark_eV": -6.1, "upper_mark_eV": -1.6}, "As 4s": {"electrons_per_atom": 1.7, "centre_eV": -12.3, "lower_mark_eV": -13.5, "upper_mark_eV": -5.3}, "As 4p": {"electrons_per_atom": 3.7, "centre_eV": -4.91, "lower_mark_eV": -7.0, "upper_mark_eV": -1.5}}, "states_at_the_fermi_level_per_eV_per_atom": 0.41, "mean_states_per_eV_per_atom_in_ranges_from_the_fermi_level": {"−1.5 to 0 eV": 0.35, "−0.3 to 0 eV": 0.4, "0 to 0.3 eV": 0.39, "0 to 1.5 eV": 0.63}, "shares_at_the_fermi_level_percent": {"Ir 5d": 34, "As 4p": 26, "Sr 4d": 21, "As 4s": 4, "the rest": 14}, "states_at_the_fermi_level_per_eV_per_atom_of_its_element": {"Sr 4d": 0.44, "Ir 5d": 0.35, "As 4s": 0.039, "As 4p": 0.27}}, "structure": {"cell": {"a": 4.055, "c": 12.28}, "sites": [["Sr", "2a", 0, 0, 0], ["Ir", "4d", 0, 0.5, 0.25], ["As", "4e", 0, 0, 0.3634]], "relaxed_in": "r²SCAN", "starting_structure": "a calculated one from the Materials Cloud three-dimensional crystals database, as copied in the data set Massive Atomic Diversity"}, "ground_state": {"method": "r²SCAN", "program": "our DFT code", "energy_above_hull_meV_per_atom": 29, "magnetic_order": "none"}, "notes_on_the_results": {"notes": ["Within 1.5 eV of the Fermi level the density of states, per eV and atom and averaged over about 0.1 eV, is highest (1.27) at +0.80 eV. It stays above half of that from +0.58 to +1.13 eV. Within 1.5 eV of the Fermi level it is lowest (0.23) at −0.80 eV.", "The remaining notes are on the crystal's structure and ground state.", "The crystal lies 29 meV per atom above another structure of this formula, one built by analogy with a form of SrIr₂P₂, in space group P3_221."]}, "run_times": {"this_property": ["Our DFT code, r²SCAN single point with density of states, 2 runs (5 atoms, 9×9×9 k-mesh, 17×17×17 k-mesh for the density of states): 21 s each on 4 vCPUs (AMD EPYC).", "Of these, the runs added for the analysis of the shells used 84 vCPU-seconds.", "Of these, the runs added for the analysis of the Fermi level used 84 vCPU-seconds."]}}